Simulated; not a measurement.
{"formula": "RhSi2O(PO4)3", "space_group": "P321", "property": "refractive index and optical absorption", "method": {"name": "r²SCAN by independent particles, moved to HSE06's gap, without excitons, local fields, phonons or spin–orbit coupling", "program": "dft", "known_error": "In our tests on 54 crystals with direct gaps over 1.2 eV, it missed the refractive index measured below the gap by 3% on average, while Abbe numbers were about a quarter too high, and absorption near the edge was often only half the measured."}, "notes": ["If this gap lies between the filled and the empty d levels of Rh, excitations within that shell can absorb light far below it.", "The onsets share the error of HSE06's gap. In our tests on 13 compounds of Ru, Rh or Os without moments, to which it gave under 2.3 eV, HSE06's gap was always wider than the measured one, by 0.35 eV on average.", "The remaining notes are on the crystal's structure and ground state.", "In our tests on compounds of Rh, Ir, Pd, Pt or Au with oxygen or a halogen, the gap in r²SCAN was typically 30 to 50% narrower than HSE06's, which may itself be too wide."], "caution": "Some of these results are doubtful; see the notes after them.", "structure": {"cell": {"a": 8.124, "c": 8.752}, "sites": [["Rh", "2c", 0, 0, 0.2455], ["Si", "2d", "1/3", "2/3", 0.1343], ["Si", "2d", "1/3", "2/3", 0.4991], ["P", "3e", 0.2871, 0, 0], ["P", "3f", 0.7193, 0, 0.5], ["O", "2d", "1/3", "2/3", 0.3171], ["O", "6g", 0.0986, 0.8601, 0.3734], ["O", "6g", 0.1029, 0.2438, 0.8775], ["O", "6g", 0.1462, 0.4818, 0.0726], ["O", "6g", 0.153, 0.6755, 0.5693]], "relaxed_in": "r²SCAN", "starting_structure": "a calculated one from the Materials Project"}, "values": {"refractive_index_at_long_wavelengths": 1.62, "electronic_permittivity": 2.62, "refractive_index_at_589_nm": 1.64, "refractive_index_at_589_nm_by_polarisation": {"across c": 1.63, "along c": 1.65}, "birefringence_at_long_wavelengths": 0.014, "birefringence_at_589_nm": 0.016, "abbe_number": 54, "onset_of_direct_absorption_at_1_per_μm_eV": 4.64, "onset_above_band_gap_eV": 0.26, "onset_of_direct_absorption_at_10_per_μm_eV": 6.46, "direct_absorption_at_589_nm_per_μm": 0, "efficiency_of_an_ideal_solar_cell_0.5_μm_thick_by_direct_absorption_percent": 0.0}, "ground_state": {"method": "r²SCAN", "program": "dft", "energy_above_hull_meV_per_atom": 6, "magnetic_order": "none"}, "notes_on_the_results": {"notes": ["Every transition is moved up by 1.68 eV, which makes the least direct gap 4.38 eV, as in HSE06. That is also its band gap.", "The transition across r²SCAN's least direct gap, at M, is forbidden or nearly so: its Kane energy 2|p|²/m is under 0.01 eV. The first transition at that point whose mean Kane energy is 1 eV or more lies 2.62 eV higher.", "Some polarisation reaches 1 per μm at 4.62 eV, but from 4.87 to 6.41 eV none does, and only at 6.46 eV do they all. By axis, it is first reached at 6.42 eV across c and 4.62 eV along c. In between, the strongest absorption falls back to 0.00 per μm, at 5.20 eV.", "Up to 11 eV, the mean ε₂, smoothed, has peaks of 0.12 at 4.7 eV, 2.4 at 7.0 eV, 1.4 at 8.0 eV and 0.98 at 8.7 eV.", "A weaker band lies below the main absorption, and the onset at 1 per μm may be either's."]}, "run_times": {"this_property": ["HSE06 single point with band energies (38 atoms, 18 k-points, bands at 2 k-points): 43 s on 16 vCPUs (AMD EPYC).", "r²SCAN single point with independent-particle optics, 2 runs (38 atoms, 48 k-points): 53 s (1 k-point for the optics, 69 empty bands) and 19 min (119 empty bands) on 4 vCPUs (AMD EPYC).", "Together these used 91 vCPU-minutes."]}}